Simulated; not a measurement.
{"formula": "Pd5Ag2Bi2", "space_group": "C2/m", "property": "optical response and colour of a metal", "method": {"name": "r²SCAN", "program": "dft", "known_error": "In our tests on 21 metals, its reflectance near 633 nm missed the measured one by 4 percentage points in the median, but by 19 to 28 in copper, TiN and AuAl₂, and in an earlier test by 38 in VN."}, "notes": ["The spectrum is that of independent particles, without local fields or spin–orbit coupling. The free electrons' damping isn't calculated, but taken as 0.1 eV. The transitions between bands are smeared by 0.1 eV, and their lifetimes, which would smooth peaks and dips, are left out.", "A reflectance is a flat surface's at normal incidence, and the colour is that of its mirror reflection in daylight. They and ε are means over polarisations. The film is free-standing and has that mean ε, and the sunlight is AM1.5G. The sphere is far smaller than the wavelength, and a value for a range is a mean over photon energy.", "r²SCAN puts the filled d bands of Ag too high, so any transitions from them begin too low, in a true metal by some tenths of an eV.", "The lowest plasmon is taken as the first energy at which ε₁ rises through zero with an ε₂ under 2, or under 5 if that zero is sharp."], "structure": {"cell": {"a": 13.033, "b": 4.272, "c": 6.213, "beta": 108.55}, "sites": [["Pd", "2a", 0, 0, 0], ["Pd", "4i", 0.1035, 0, 0.659], ["Pd", "4i", 0.4334, 0, 0.6444], ["Ag", "4i", 0.2152, 0, 0.3477], ["Bi", "4i", 0.3625, 0, 0.0394]], "relaxed_in": "r²SCAN", "starting_structure": "a calculated one from the Alexandria database"}, "values": {"unscreened_plasma_energy_of_free_electrons_eV": 4.53, "least_unscreened_plasma_energy_over_polarisations_eV": 4.36, "polarisation_of_plasmon_and_onset": "none, as they are those of the mean ε", "lowest_plasmon_eV": null, "interband_onset_eV": null, "reflectance_percent": {"450 nm": 55, "550 nm": 59, "633 nm": 60, "650 nm": 61}, "permittivity_at_633_nm": {"ε1": -6.4, "ε2": 19}, "interband_ε2": {"0.5 eV": 71, "0.75 eV": 52, "1 eV": 41, "1.25 eV": 30, "1.5 eV": 25, "2 eV": 19, "3 eV": 11, "5 eV": 6.3}, "plasmonic_quality_−ε1/ε2_at_633_nm": 0.34, "colour_CIELAB": {"L*": 81, "a*": 0, "b*": 3, "C*": 3}, "sunlight_absorbed_by_an_opaque_piece_percent": 36, "daylight_through_a_10_nm_film_percent": 24, "width_of_hyperbolic_range_eV": 0.0, "absorption_of_a_small_sphere_in_water_um2_per_um3": {"400 to 700 nm": 18, "700 to 1350 nm": 4.8}, "mean_interband_ε2_from_800_to_2500_nm": 42}, "ground_state": {"method": "r²SCAN", "program": "dft", "energy_above_hull_meV_per_atom": 92, "magnetic_order": "none"}, "notes_on_the_results": {"notes": ["The free electrons' plasma energy is 4.53 eV (4.8 at 3° from c, 4.5 along b and 4.4 nearly perpendicular to the bc plane). The mean ε₁ first rises through zero at 8.93 eV, but with an ε₂ of 2.6 that is too damped to count as a plasmon. With such a loss a zero counts only if its width is under a fifth of its energy, and this one's width is 7.81 eV. The mean ε has no plasmon up to 24 eV.", "The mean ε₂ of the transitions between bands is already over 1 at 0.3 eV, the lowest energy that is looked at, so no onset is given.", "At 633 nm, depending on the polarisation, the reflectance runs from 57 to 63%, a contrast of 5 points by the unrounded values.", "The absorption of a small sphere of it in water has no strong, clear peak between 0.5 and 5 eV, but rises to 78 μm² per μm³ by 5 eV. The sphere's plasmon needs ε₁ near −3.5 and a small ε₂."]}, "run_times": {"this_property": ["r²SCAN single point with independent-particle optics (9 atoms, 360 k-points, 180-point k-mesh for the optics, 155 bands, k·p interpolation between the k-points): 4.8 min on 4 vCPUs (Intel Xeon)."]}}